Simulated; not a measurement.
{"formula": "La8IrAu2C", "space_group": "P-1", "property": "Bader charges", "method": {"name": "r²SCAN, with Bader's analysis of the density", "program": "our DFT code", "known_error": "In our tests on over 100 crystals, our DFT code's and VASP's mean charges of an element differed by 0.01 e in the median, and by about 0.3 e at most, in perchlorates, where our DFT code's match a calculation with all the electrons."}, "notes": ["Sites are numbered by element in the order of the structure's list, and are given only where an element's atoms differ by 0.05 e or more.", "A Bader charge is not an oxidation state: in a salt it's usually smaller, and in an alloy it also counts how the atoms share the space.", "Our own script averages the atoms' charges, and gives any maximum of the density on a bond between two like atoms of a non-metal or metalloid to those atoms.", "Electrons between the atoms, as in an electride, count as an atom's unless the density has a maximum there.", "The values leave out spin–orbit coupling.", "The remaining notes are on the crystal's structure and ground state.", "r²SCAN can give a metal moments that are too large, or that the real one lacks, and can choose the wrong order."], "structure": {"cell": {"a": 6.749, "b": 7.223, "c": 7.804, "alpha": 95.9, "beta": 103.17, "gamma": 92.54}, "sites": [["La", "2i", 0.1647, 0.6977, 0.4222], ["La", "2i", 0.2239, 0.6292, 0.9649], ["La", "2i", 0.2388, 0.1849, 0.3143], ["La", "2i", 0.2709, 0.0887, 0.7856], ["Ir", "1a", 0, 0, 0], ["Au", "2i", 0.4394, 0.4624, 0.6867], ["C", "1b", 0, 0, 0.5]], "relaxed_in": "r²SCAN", "starting_structure": "a calculated one from the Alexandria database"}, "values": {"mean_charges_e": {"La": 0.99, "Ir": -2.34, "Au": -1.8, "C": -1.97}, "charges_of_unlike_sites_e": {"La1": 0.98, "La2": 0.86, "La3": 1.06, "La4": 1.06}, "mean_basin_volumes_Å3": {"La": 29.8, "Ir": 37.6, "Au": 36.5, "C": 18.3}}, "ground_state": {"method": "r²SCAN", "program": "our DFT code", "energy_above_hull_meV_per_atom": 75, "magnetic_order": "ferromagnetic"}, "run_times": {"this_property": ["Our DFT code, r²SCAN single point with Bader charges, 2 runs (12 atoms, 280 k-points, spin-polarised): 4.0 to 11 min each on 16 vCPUs (Intel Xeon)."]}}